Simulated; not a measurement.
{"formula": "Mg3Ag3Sn", "space_group": "P6_3/m", "property": "relaxed structure and formation energy", "method": {"name": "r²SCAN", "program": "dft", "known_error": "On alloys and other crystals with few anions or none in our tests, it missed measured formation enthalpies by 0.05 eV per atom and volumes by 1.5% on average. Its competing phases and elements may have used any of our builds. Put on one zero, their energies agreed within 0.13 meV per atom in nine of ten, but about one magnetic run in fifty ended in another state."}, "notes": ["A learned potential took the relaxation's first steps, and DFT finished it. No distortion of lower symmetry was looked for, except any that an order of spins or orbitals brings, so the crystal may be unstable against one.", "The values with spin–orbit coupling rest on a further run, with no atom moved. All the others leave it out.", "The hull is built from a list of measured and predicted phases of these elements, in the same method. Most of those were relaxed by a learned potential and then loosely by DFT, which in a few left the potential's cell as it was.", "In our tests the cohesive energies of 22 transition metals missed by 0.4 eV per atom on average, and a compound carries its elements' errors in proportion.", "The states at the Fermi level are averaged over about 0.1 eV.", "The formation energy is relative to hcp Mg, fcc Ag and grey Sn.", "Our list of phases has no other structure of this formula, so none was compared.", "r²SCAN puts grey tin, the reference for Sn, about 0.1 eV per atom too far below white tin, the metal (against the real difference in Mehl et al., arXiv:2010.07168). So a metal's formation energy can be about 0.1 eV too high for each Sn atom, as our fit to measured intermetallics also finds, with a wide scatter. That changes its energy above the hull only where elemental Sn is a competing phase."], "values": {"formation_energy_eV_per_atom": -0.126, "energy_above_hull_meV_per_atom": 60, "cohesive_energy_eV_per_atom": 2.55, "band_gap_eV": 0.0, "states_at_fermi_level_per_eV_per_atom": 0.29, "unenhanced_sommerfeld_coefficient_mJ_per_K2_per_mol_of_atoms": 0.68, "density_g_per_cm3": 6.27, "volume_Å3_per_atom": 19.5, "magnetic_order": "none", "formation_energy_with_spin_orbit_eV_per_atom": -0.127, "band_gap_with_spin_orbit_eV": 0.0, "states_at_fermi_level_with_spin_orbit_per_eV_per_atom": 0.29, "dimensions_of_bonding": 3, "is_polar": false, "nearest_neighbours_Å": {"Mg–Ag": 2.83, "Mg–Sn": 3.05}, "neighbours": {"Mg": "5 Ag (1 at 2.83, 3 at 2.87 and 1 at 3.35 Å), 3 Sn (2 at 3.05 and 1 at 3.10 Å) and 4 Mg (2 at 3.18 and 2 at 3.28 Å) [anticuboctahedron]", "Ag": "5 Mg (1 at 2.83, 3 at 2.87 and 1 at 3.35 Å), 6 Ag (4 at 2.94 and 2 at 2.95 Å) and 1 Sn at 3.13 Å [anticuboctahedron]", "Sn": "9 Mg (6 at 3.05 and 3 at 3.10 Å) and 3 Ag at 3.13 Å [anticuboctahedron]"}, "lowest_mixture_of_other_formulas": [{"formula": "MgAg", "space_group": "Pm-3m", "share_of_atoms": 0.571, "formation_energy_eV_per_atom": -0.211, "structure_is_from": "the Materials Project"}, {"formula": "MgAgSn", "space_group": "F-43m", "share_of_atoms": 0.429, "formation_energy_eV_per_atom": -0.153, "structure_is_by_analogy": true}], "energy_above_that_mixture_meV_per_atom": 60}, "structure": {"cell": {"a": 8.115, "c": 4.786}, "sites": [["Mg", "6h", 0.4434, 0.0914, 0.25], ["Ag", "6h", 0.0446, 0.816, 0.25], ["Sn", "2c", "1/3", "2/3", 0.25]], "relaxed_in": "r²SCAN", "before_relaxation": {"source": "a calculated one from the Alexandria database", "space_group": "P6_3/m", "cell": {"a": 8.096, "c": 4.917}, "sites": [["Mg", "6h", 0.4477, 0.0935, 0.25], ["Ag", "6h", 0.0451, 0.8124, 0.25], ["Sn", "2c", "1/3", "2/3", 0.25]]}}, "notes_on_the_results": {"notes": ["No lower state came from starting with parallel spins."]}, "run_times": {"relaxation_and_ground_state": ["The learned potential PET-MAD, first guess at the structure, which DFT may not use (14 atoms): 19 s on 4 vCPUs (AMD EPYC).", "r²SCAN single point, 3 runs (14 atoms): from 11 s (200 k-points, light settings) to 32 s (360 k-points) on 4 vCPUs (Intel Xeon), summing to 60 s.", "r²SCAN single point, 2 runs (14 atoms, 200 k-points, spin-polarised, light settings): 7 s each on 16 vCPUs (Intel Xeon).", "r²SCAN relaxation, 2 runs (14 atoms): 6 s (200 k-points, 5 steps) and 8 s (360 k-points, 4 steps) on 16 vCPUs (AMD EPYC).", "r²SCAN single point with band energies (14 atoms, 200 k-points, bands at 108 k-points): 7 s on 16 vCPUs (AMD EPYC).", "r²SCAN single point with density of states (14 atoms, 96 k-points, 768-point k-mesh for the density of states): 14 s on 16 vCPUs (Intel Xeon).", "r²SCAN+SOC single point with density of states (14 atoms, 96 k-points, 768-point k-mesh for the density of states): 40 s on 16 vCPUs (AMD EPYC).", "Together these used 29 vCPU-minutes."]}}